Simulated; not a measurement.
{"formula": "ScCu6Ga6", "space_group": "Immm", "property": "optical response and colour of a metal", "method": {"name": "r²SCAN", "program": "dft", "known_error": "In our tests on 21 metals, its reflectance near 633 nm missed the measured one by 4 percentage points in the median, but by 19 to 28 in copper, TiN and AuAl₂, and in an earlier test by 38 in VN."}, "notes": ["The spectrum is that of independent particles, without local fields or spin–orbit coupling. The free electrons' damping isn't calculated, but taken as 0.1 eV. The transitions between bands are smeared by 0.1 eV, and their lifetimes, which would smooth peaks and dips, are left out.", "A reflectance is a flat surface's at normal incidence, and the colour is that of its mirror reflection in daylight. They and ε are means over polarisations. The film is free-standing and has that mean ε, and the sunlight is AM1.5G. The sphere is far smaller than the wavelength, and a value for a range is a mean over photon energy. The dip is the lowest clear local minimum from 390 to 750 nm, and its place is only rough.", "r²SCAN puts the filled d bands of Cu too high, so any transitions from them begin too low, in a true metal by some tenths of an eV.", "The lowest plasmon is taken as the first energy at which ε₁ rises through zero with an ε₂ under 2, or under 5 if that zero is sharp. The strongest peak of energy loss can lie far higher. Over 8 eV ε₁ often grazes zero, so the plasmon can be many eV wide, and another zero could have counted. Its energy hasn't been tested against measurement."], "structure": {"cell": {"a": 5.073, "b": 8.332, "c": 8.553}, "sites": [["Sc", "2a", 0, 0, 0], ["Cu", "4h", 0, 0.263, 0.5], ["Cu", "8k", 0.25, 0.25, 0.25], ["Ga", "4g", 0, 0.3447, 0], ["Ga", "4i", 0, 0, 0.3432], ["Ga", "4j", 0.5, 0, 0.1841]], "relaxed_in": "r²SCAN", "starting_structure": "a calculated one from the Alexandria database"}, "values": {"unscreened_plasma_energy_of_free_electrons_eV": 5.44, "least_unscreened_plasma_energy_over_polarisations_eV": 5.19, "polarisation_of_plasmon_and_onset": "along a", "lowest_plasmon_eV": 14.8, "interband_onset_eV": null, "reflectance_percent": {"450 nm": 63, "550 nm": 57, "633 nm": 58, "650 nm": 59}, "permittivity_at_633_nm": {"ε1": -1.6, "ε2": 24}, "dip_in_reflectance": {"wavelength_nm": 520, "reflectance_percent": 57}, "interband_ε2": {"0.5 eV": 68, "0.75 eV": 46, "1 eV": 40, "1.25 eV": 32, "1.5 eV": 28, "2 eV": 24, "3 eV": 20, "5 eV": 7.5}, "plasmonic_quality_−ε1/ε2_at_633_nm": 0.07, "colour_CIELAB": {"L*": 81, "a*": 3, "b*": -4, "C*": 5}, "sunlight_absorbed_by_an_opaque_piece_percent": 35, "daylight_through_a_10_nm_film_percent": 18, "width_of_hyperbolic_range_eV": 0.0, "absorption_of_a_small_sphere_in_water_um2_per_um3": {"400 to 700 nm": 11, "700 to 1350 nm": 4.5}, "mean_interband_ε2_from_800_to_2500_nm": 40}, "ground_state": {"method": "r²SCAN", "program": "dft", "energy_above_hull_meV_per_atom": 0, "magnetic_order": "none"}, "notes_on_the_results": {"notes": ["The free electrons' plasma energy is 5.44 eV (5.9 along a, 5.2 along b and 5.2 along c). The plasmon is given for light polarised along a, where the crystal conducts best. With the transitions between bands, the lowest plasmon lies at 14.80 eV, where that polarisation's ε₁ rises through zero and ε₂, with the free electrons' part, is 0.70.", "For light polarised along a, the ε₂ of the transitions between bands is already over 1 at 0.3 eV, the lowest energy that is looked at, so no onset is given. A clear window, in which it stays under 1 just above the plasmon, is looked for only where the plasmon lies under 5 eV.", "At 633 nm, by axis, ε is −5.1 + 24i along a, 4.4 + 25i along b and −4.2 + 23i along c. Depending on the polarisation, it reflects 61% along a, 55% along b and 60% along c, a contrast of 6 points.", "The absorption of a small sphere of it in water has no strong, clear peak between 0.5 and 5 eV, but rises to 70 μm² per μm³ by 5 eV. The sphere's plasmon needs ε₁ near −3.5 and a small ε₂.", "From 1.38 eV to 2.66 eV, ε₁ is negative for one polarisation and positive for another. But to count as hyperbolic it has to be larger in size than ε₂ in both, and no such range is 0.05 eV wide. Within that stretch it comes nearest at 2.28 eV, where ε is −5.1 + 21i along a, 6.1 + 24i along b and −2.8 + 23i along c."]}, "run_times": {"this_property": ["r²SCAN single point with independent-particle optics (13 atoms, 360 k-points, 166 bands, k·p interpolation between the k-points): 2.4 min on 4 vCPUs (AMD EPYC)."]}}